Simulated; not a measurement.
{"formula": "ZnBeS2", "space_group": "I-42d", "property": "Seebeck coefficient against doping and temperature", "of": {"carriers": "holes"}, "method": {"name": "Boltzmann equation at a constant relaxation time, on r²SCAN's bands with spin–orbit coupling", "program": "The DFT code and BoltzTraP2 26.3.1"}, "notes": ["BoltzTraP2 interpolated the bands from 190 k-points that symmetry leaves distinct, and misses further points near the edges by about 2 meV.", "Each mass is that of one parabolic band with as many holes and the same conductivity or Seebeck coefficient.", "The values without an axis are for grains of all orientations side by side.", "While one sign of carrier conducts, the coefficient depends on how the relaxation time changes with energy, and not on its length. The second set of values has scattering in proportion to the density of states, which in doped crystals missed measurements by more, nearly always falling short, and sometimes had the wrong sign.", "Doping only moves the Fermi level in the static crystal's bands, which is crude at 10²¹ per cm³. Phonon drag and polarons are left out, and whether the crystal can be so doped or so heated isn't calculated.", "The remaining notes are on the crystal's structure and ground state.", "The gap in r²SCAN is typically 20 to 30% too narrow, by our tests."], "caution": "Some of these results are doubtful; see the notes after them.", "values": {"net_doping_per_cm3": [1e+18, 1e+19, 1e+20, 1e+21], "seebeck_coefficient_microvolt_per_K": {"300 K": [567, 372, 198, 71], "600 K": [686, 489, 296, 127], "900 K": [746, 548, 352, 169]}, "seebeck_coefficient_with_scattering_by_density_of_states_microvolt_per_K": {"300 K": [451, 261, 118, 44], "600 K": [595, 398, 216, 83], "900 K": [668, 470, 278, 115]}, "seebeck_coefficient_by_axis_microvolt_per_K": {"a": {"300 K": [568, 373, 198, 71], "600 K": [687, 489, 296, 127], "900 K": [746, 548, 351, 168]}, "c": {"300 K": [566, 372, 199, 71], "600 K": [686, 488, 296, 128], "900 K": [747, 549, 353, 171]}}, "conductivity_over_relaxation_time_1e18_per_ohm_m_s": {"300 K": [0.033, 0.33, 3.2, 32], "600 K": [0.032, 0.32, 3.2, 31], "900 K": [0.031, 0.31, 3.1, 30]}, "conductivity_over_relaxation_time_by_axis_1e18_per_ohm_m_s": {"a": {"300 K": [0.032, 0.32, 3.1, 32], "600 K": [0.031, 0.31, 3.1, 31], "900 K": [0.031, 0.31, 3.0, 30]}, "c": {"300 K": [0.034, 0.34, 3.3, 32], "600 K": [0.032, 0.32, 3.2, 32], "900 K": [0.032, 0.32, 3.2, 31]}}, "fermi_level_below_the_valence_band_top_eV": {"300 K": [-0.09, -0.03, 0.04, 0.18], "600 K": [-0.26, -0.14, -0.01, 0.17], "900 K": [-0.45, -0.27, -0.09, 0.14]}, "conductivity_mass_in_electron_masses": {"300 K": [0.86, 0.86, 0.88, 0.89], "600 K": [0.89, 0.89, 0.89, 0.91], "900 K": [0.91, 0.91, 0.91, 0.93]}, "seebeck_mass_in_electron_masses": {"300 K": [1.8, 1.8, 2.0, 2.4], "600 K": [2.2, 2.2, 2.3, 2.4], "900 K": [2.4, 2.4, 2.4, 2.4]}, "highest_power_factor_over_relaxation_time_1e10_W_per_m_K2_s": {"300 K": 17, "600 K": 50, "900 K": 86}, "doping_at_that_power_factor_per_cm3": {"300 K": 5e+20, "600 K": 1e+21, "900 K": 1e+21}, "seebeck_coefficient_at_that_power_factor_microvolt_per_K": {"300 K": 103, "600 K": 127, "900 K": 169}, "gap_of_these_bands_eV": 3.55}, "structure": {"cell": {"a": 5.152, "c": 10.127}, "sites": [["Zn", "4a", 0, 0, 0], ["Be", "4b", 0, 0, 0.5], ["S", "8d", 0.284, 0.25, 0.125]], "relaxed_in": "r²SCAN", "starting_structure": "a calculated one from the Alexandria database"}, "ground_state": {"method": "r²SCAN", "program": "dft", "energy_above_hull_meV_per_atom": 13, "magnetic_order": "none"}, "notes_on_the_results": {"notes": ["The bands have a gap of 3.55 eV, against a gap of 3.56 eV without spin–orbit coupling.", "Within 0.3 eV of their top, the valence bands have maxima at Γ (one valley), at Γ (one valley, 0.03 eV lower) and at Γ (one valley, 0.09 eV lower).", "The highest power factor is sought among the dopings of 10¹⁷ to 10²¹ per cm³ that give the coefficient the carriers' own sign, and leave the Fermi level within 0.5 eV of the gap. At 600 and 900 K it is still rising at one of those limits."], "on_the_method": {"known_error": "In our only tests with gaps over 1 eV in r²SCAN, on three oxides and TiCoSb, whose gaps reach 2.2 eV, it fell short of all 14 measured coefficients, typically by a third."}}, "run_times": {"this_property": ["r²SCAN+SOC single point with band energies, 3 runs (8 atoms, 75 k-points): from 11 s (bands at 38 k-points) to 18 s (bands at 98 k-points) on 16 vCPUs (AMD EPYC), summing to 43 s.", "BoltzTraP2, band interpolation and Boltzmann transport (8 atoms, 16 bands, 190 irreducible k-points): 9 s on 4 vCPUs (AMD EPYC).", "BoltzTraP2, band interpolation and search for valleys (8 atoms, 16 bands, 190 irreducible k-points): 4 s on 4 vCPUs (AMD EPYC).", "Together these used 12 vCPU-minutes."]}}